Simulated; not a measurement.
{"formula": "BaRhSn", "space_group": "P2_1/c", "property": "electric field gradients and quadrupole couplings", "method": {"name": "r²SCAN", "program": "dft", "known_error": "In our tests on 74 crystals, 83 quadrupole couplings of various elements lay typically 10% from the measured ones, and within 25% four times in five, though small ones can be far off."}, "notes": ["The gradients are for atoms at rest. Vzz is the tensor's principal value of largest size. A coupling is the size of eQVzz/h, for the isotope's tabulated quadrupole moment Q (Stone, IAEA, INDC(NDS)-0833, 2021).", "Spin–orbit coupling is left out, which can move the gradients at and beside Sn. In our tests it moved some heavy elements' by next to nothing, and Bi's in Bi₂Se₃ by over half."], "caution": "Some of these results are doubtful; see the notes after them.", "values": {"sites": {"Ba": {"Vzz_1e21_V_per_m2": 4.3, "asymmetry": 0.99, "isotope": "137Ba", "quadrupole_coupling_size_MHz": 24.5, "highest_NQR_line_MHz": 14.2}, "Rh": {"Vzz_1e21_V_per_m2": 8.01, "asymmetry": 0.67}, "Sn": {"Vzz_1e21_V_per_m2": 21.1, "asymmetry": 0.75}}}, "structure": {"cell": {"a": 6.767, "b": 7.179, "c": 8.655, "beta": 123.21}, "sites": [["Ba", "4e", 0.2026, 0.1395, 0.4153], ["Rh", "4e", 0.3779, 0.6126, 0.3297], ["Sn", "4e", 0.2983, 0.6343, 0.5916]], "relaxed_in": "r²SCAN", "starting_structure": "a calculated one from the Open Quantum Materials Database"}, "ground_state": {"method": "r²SCAN", "program": "dft", "energy_above_hull_meV_per_atom": 0, "magnetic_order": "none"}, "notes_on_the_results": {"notes": ["At Rh and Sn, a coarser mesh of k-points may change the gradient by up to a quarter, or by 0.04 × 10²¹ V/m² where it is small.", "Where the asymmetry is near 1, Vzz's sign and axis say little."]}, "run_times": {"this_property": ["r²SCAN single point with electric field gradients, 2 runs (12 atoms): 20 s (280 k-points) and 30 s (540 k-points) on 16 vCPUs."]}}